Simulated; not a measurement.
{"formula": "CaGeSeO6", "space_group": "P312", "property": "elastic stiffness", "method": {"name": "r²SCAN, from the stresses under strains of about 1% with the atoms relaxed, at 0 K", "program": "dft", "known_error": "In our tests of r²SCAN on semiconductors and insulators without moments, the bulk modulus was typically 6% from the measured one (167 crystals), and the shear modulus 4%, mostly too high (57)."}, "notes": ["The constants are the independent ones, in Voigt's notation, with x along a and y in the plane of a and b.", "The first three moduli are a polycrystal's, as Hill's means of Reuss's and Voigt's bounds, and they give the sound speeds and the Debye temperature. The hydrostatic bulk modulus is a single crystal's, in the limit of zero pressure. The minimum conductivity is Cahill's estimate of what vibrations alone would carry in the same solid fully disordered, at high temperature, and isn't the crystal's.", "An elastically stable crystal can still have unstable vibrations.", "The remaining notes are on the crystal's structure and ground state.", "The gap in r²SCAN is typically 20 to 30% too narrow, by our tests."], "structure": {"cell": {"a": 4.871, "c": 5.08}, "sites": [["Ca", "1a", 0, 0, 0], ["Ge", "1d", "1/3", "2/3", 0.5], ["Se", "1f", "2/3", "1/3", 0.5], ["O", "6l", 0.3824, 0.0131, 0.7028]], "relaxed_in": "r²SCAN", "starting_structure": "a calculated one from the Open Quantum Materials Database"}, "values": {"bulk_modulus_GPa": 128, "shear_modulus_GPa": 69.0, "young_modulus_GPa": 175, "poisson_ratio": 0.27, "elastically_stable": true, "elastic_constants_GPa": {"C11": 309, "C12": 123, "C13": 58.9, "C33": 153, "C44": 52.6, "C15": -20.9}, "density_g_per_cm3": 4.58, "hydrostatic_bulk_modulus_GPa": 118, "bulk_modulus_bounds_GPa": [118, 139], "shear_modulus_bounds_GPa": [62.9, 75.0], "universal_anisotropy_index": 1.1, "bulk_over_shear_modulus": 1.86, "young_moduli_along_x_y_z_GPa": [236, 236, 137], "linear_compressibilities_along_x_y_z_per_TPa": [1.59, 1.59, 5.32], "longitudinal_sound_speed_km_per_s": 6.94, "transverse_sound_speed_km_per_s": 3.88, "mean_sound_speed_km_per_s": 4.32, "debye_temperature_K": 568, "minimum_lattice_thermal_conductivity_W_per_m_K": 1.6}, "ground_state": {"method": "r²SCAN", "program": "dft", "energy_above_hull_meV_per_atom": 84, "magnetic_order": "none"}, "run_times": {"this_property": ["r²SCAN relaxation in a fixed cell for the elastic constants, 4 runs (9 atoms, 6×6×6 k-mesh, 5 steps): 11 to 14 s each on 16 vCPUs (AMD EPYC), summing to 52 s.", "r²SCAN relaxation in a fixed cell for the elastic constants (9 atoms, 6×6×6 k-mesh, 1 step): 9 s on 4 vCPUs (AMD EPYC).", "Together these used 14 vCPU-minutes."]}}